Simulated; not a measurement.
{"formula": "BAs", "space_group": "F-43m", "property": "a dopant's or impurity's charge states, levels and formation energy", "of": {"defect": "C on B's site"}, "series": ["Guests on B's site in BAs (F-43m)", "C on B's site in different crystals"], "results": {"r²SCAN": {"method": {"name": "r²SCAN supercell at one k-point, searched from several starting structures in PBEsol, corrected for its size, and set against HSE06's band edges, with the energies of the states that are stable or nearly so from a larger supercell of 128 atoms at four k-points", "program": "VASP 6.6.1 for the supercells and the alignment of the band edges, and our DFT code for the host's permittivities, gap in HSE06 and competing phases, with our own scripts for the search, the relaxations and the size correction", "known_error": "As it's run here, 16 levels of single donors were 0.12 eV from measured ones on average, or 39% of their mean depth. It gave no value for 4 more, which may be the harder ones. The tests of the method as it's run here weren't blind: the calculation, and our rules for which values count, were refined after results on those cases had been seen, though nothing was fitted to them. With earlier builds and no larger supercell, a blind test missed our pass mark on 20 donors, whose depths were 0.15 eV from measured ones on average (75% of the mean depth). Formation energies were checked only for 8 interstitial 3d metals in Si, and were 0.43 eV (16%) from measured ones on average, and mostly too low.", "formation_energies": "They are VASP's, all raised by 0.02 eV, which is our DFT code's difference from it on single points at a charge of +1, each with its own elements. That is because VASP's PAW files here are lighter."}, "values": {"host_band_gap_in_HSE06_eV": 1.83, "stable_charges": [1, 0], "further_charges_may_be_stable": true, "transition_levels": [{"charges": "+1/0", "above_valence_band_eV": 1.47, "below_conduction_band_eV": 0.35}], "formation_energy_with_fermi_level_at_valence_band_top_eV": {"+1": 1.65, "0": 3.12, "-1": 5.37}, "formation_energy_with_fermi_level_in_mid_gap_eV": 2.56, "growth_for_these_energies": {"favours_the_defect": "most", "chemical_potentials_from_elements_at_0_K_eV": {"C": 0.0, "B": -0.24}, "in_equilibrium_with": ["the phases into which the crystal would decompose, in its place", "elemental As", "elemental C", "solid B₆As from the Materials Project"]}, "unpaired_electrons": {"+1": 0, "0": 1}}, "bader_charges": {"method": "Bader's partition of r²SCAN's density in our DFT code, on VASP's structures and spins, in units of e. They are usually much smaller than formal charges.", "by_the_cell's_charge": {"+1": {"guest": -0.99, "atom_that_it_replaces": 0.21, "nearest_neighbours": [{"element": "As", "count": 4, "mean_charge": 0.1, "in_the_perfect_crystal": -0.21}]}, "0": {"guest": -0.95, "atom_that_it_replaces": 0.21, "nearest_neighbours": [{"element": "As", "count": 4, "mean_charge": 0.05, "in_the_perfect_crystal": -0.21}]}}}, "second_code": {"method": "Our DFT code repeated the stable states in r²SCAN as single points on VASP's structures and spins, with its own PAW files and its own energies of the elements. It then searched each for a lower electronic state, with the spin free and the atoms held. The structures, the band edges, any change in a larger supercell and any hydrogen-like estimate are taken from the first calculation, so those aren't checked.", "levels_above_valence_band": {"(+1/0)": {"VASP_eV": 1.47, "dft_eV": 1.48, "difference_as_percent_of_the_gap": 0.3}}, "formation_energy_from_the_elements_in_mid_gap": {"VASP_eV": 2.79, "dft_eV": 2.8, "difference_as_percent": 0.6}, "search_by_charge": {"+1": "It found no state more than 0.05 eV lower.", "0": "It found no state more than 0.05 eV lower."}}}, "HSE06": {"method": {"name": "HSE06 supercell at one k-point, with the atoms relaxed from where r²SCAN left them after a search in PBEsol, and corrected for its size, with r²SCAN's changes of energy in a larger supercell of 128 atoms at four k-points", "program": "Our DFT code, after the semilocal runs in VASP 6.6.1, with our own scripts for the search, the relaxations and the size correction", "known_error": "As it's run here, 19 levels of single donors were 0.10 eV from measured ones on average, or 32% of their mean depth. It gave no value for 1 more, which may be the harder ones. The tests of the method as it's run here weren't blind: the calculation, and our rules for which values count, were refined after results on those cases had been seen, though nothing was fitted to them. With an earlier build of VASP, no larger supercell and the atoms held, a blind test missed our pass mark on 20 donors, whose depths were 0.13 eV from measured ones on average (59% of the mean depth)."}, "values": {"host_band_gap_eV": 1.83, "stable_charges": [1, 0], "further_charges_may_be_stable": true, "transition_levels": [{"charges": "+1/0", "above_valence_band_eV": 1.55, "below_conduction_band_eV": 0.28}], "capture_of_a_carrier": {"check_of_the_relaxation_energy": {"method": "r²SCAN in VASP, on its own structures, corrected for each cell's size", "in_the_first_supercell_at_one_k_point_eV": 0.07, "in_128_atoms_with_four_k_points_eV": 0.02}, "charge_before": 0, "captures": "hole", "zero_phonon_line_eV": 1.55, "relaxation_energy_eV": 0.11, "mean_phonon_energy_meV": 58, "huang_rhys_factor": 1.9, "classical_barrier_to_nonradiative_capture_eV": 4.87, "emission_peak_if_radiative_eV": 1.45, "emission_width_at_300_K_eV": 0.21}}}, "DD-RSH-CAM": {"method": {"name": "DD-RSH-CAM supercell at one k-point, with the atoms relaxed from where r²SCAN left them after a search in PBEsol, and corrected for its size, with r²SCAN's changes of energy in a larger supercell of 128 atoms at four k-points", "program": "Our DFT code, after the semilocal runs in VASP 6.6.1, with our own scripts for the search, the relaxations and the size correction", "known_error": "As it's run here, 20 levels of single donors were 0.15 eV from measured ones on average, or 50% of their mean depth, and mostly too deep. The tests of the method as it's run here weren't blind: the calculation, and our rules for which values count, were refined after results on those cases had been seen, though nothing was fitted to them. With an earlier build of VASP, no larger supercell and the atoms held, a blind test missed our pass mark on 17 donors, whose depths were 0.19 eV from measured ones on average (79% of the mean depth)."}, "values": {"host_band_gap_eV": 1.79, "stable_charges": [1, 0], "further_charges_may_be_stable": true, "transition_levels": [{"charges": "+1/0", "above_valence_band_eV": 1.47, "below_conduction_band_eV": 0.32}], "capture_of_a_carrier": {"check_of_the_relaxation_energy": {"method": "r²SCAN in VASP, on its own structures, corrected for each cell's size", "in_the_first_supercell_at_one_k_point_eV": 0.07, "in_128_atoms_with_four_k_points_eV": 0.02}, "charge_before": 0, "captures": "hole", "zero_phonon_line_eV": 1.47, "relaxation_energy_eV": 0.08, "mean_phonon_energy_meV": null, "huang_rhys_factor": null, "classical_barrier_to_nonradiative_capture_eV": null, "emission_peak_if_radiative_eV": 1.39, "emission_width_at_300_K_eV": 0.15}}}}, "formation_energy_from_the_elements_in_mid_gap": {"about": "The guest comes from its element at 0 K, and any atom that it replaces returns to its own, so no compound limits their chemical potentials. The Fermi level is in the middle of HSE06's gap, and each method has its own lowest charge there. The elements have r²SCAN's structures and magnetic orders in each method, but for weak moments and moves worth under 0.05 eV, and any change that r²SCAN found in a larger supercell is added in each. Unless it's noted otherwise, the r²SCAN and rev-vdW-DF2 values are VASP's, shifted by our DFT code's difference from it on single points in r²SCAN. The HSE06 value comes from the same code and supercells as its levels, with no dispersion forces. The rev-vdW-DF2 value comes from single points in VASP on r²SCAN's structures and spins, at each charge within 0.5 eV of the lowest in r²SCAN. HSE06's and rev-vdW-DF2's formation energies haven't been checked against measurements.", "r²SCAN": {"program": "VASP, shifted towards our DFT code", "charge": 1, "energy_eV": 2.8}, "HSE06": {"program": "our DFT code", "charge": 1, "energy_eV": 2.85, "by_charge_with_fermi_level_at_valence_band_top_eV": {"+1": 1.93, "0": 3.49}}, "rev-vdW-DF2": {"program": "VASP, shifted towards our DFT code", "charge": 1, "energy_eV": 2.63}, "agreement": {"on_the_sign": "they agree", "spread_eV": 0.22, "spread_as_percent_of_the_mean_size": 8}}, "explaining_quantities": {"about": "These are for the first supercell, and the charges that came out stable, except those whose energy is only an estimate. Each functional relaxes from the last one's structure, and stops once it's predicted to gain under 8 meV more (16 in r²SCAN, after its first step), so distances may be a few hundredths of an Å off its own minimum, or still the last one's. One k-point can split bonds that should be equal, by as much as 6% for a soft centre in a narrow gap, and so a splitting of that size doesn't show a real distortion. A guest's move off its site may be false too. Orbitals are Kohn–Sham ones at the supercell's one k-point, which misses the band edges, and count from that functional's own valence-band top with no correction for the cell's charge, so they aren't transition levels. The nearest atoms needn't all be bonded.", "host_band_edges_on_r²SCAN's_structure_with_the_mean_potentials_aligned": {"r²SCAN": {"valence_band_top_eV": 0.0, "conduction_band_bottom_eV": 1.37}, "HSE06": {"valence_band_top_eV": -0.3, "conduction_band_bottom_eV": 1.52}}, "host_static_permittivity_in_r²SCAN_principal_values": [9.4, 9.4, 9.4], "r²SCAN": {"moments_and_shares": "within VASP's atomic spheres", "nearest_atoms_of_the_replaced_atom_Å": {"As": [2.07, 2.07, 2.08, 2.08]}, "by_charge": {"+1": {"no_atom_moved_in_this_functional": true, "nearest_atoms_Å": {"As": [2.06, 2.06, 2.06, 2.06]}, "guest_off_its_site_Å": 0.01, "largest_move_of_a_host_atom_Å": 0.02, "the_cell's_moment_μB": 0, "highest_filled_orbital": {"eV": -0.4, "percent_on_the_guest": 1}, "lowest_empty_orbital": {"eV": 1.43, "percent_on_the_guest": 21}}, "0": {"no_atom_moved_in_this_functional": true, "nearest_atoms_Å": {"As": [2.06, 2.06, 2.09, 2.09]}, "guest_off_its_site_Å": 0.01, "largest_move_of_a_host_atom_Å": 0.03, "the_cell's_moment_μB": 1, "moment_on_the_guest_μB": 0.14, "highest_filled_orbital": {"eV": 1.34, "percent_on_the_guest": 21}, "lowest_empty_orbital": {"eV": 1.7, "percent_on_the_guest": 17}}}}, "HSE06": {"moments_and_shares": "Hirshfeld's and Voronoi's, in our DFT code", "nearest_atoms_of_the_replaced_atom_Å": {"As": [2.07, 2.07, 2.08, 2.08]}, "by_charge": {"+1": {"no_atom_moved_in_this_functional": true, "nearest_atoms_Å": {"As": [2.06, 2.06, 2.06, 2.06]}, "guest_off_its_site_Å": 0.01, "largest_move_of_a_host_atom_Å": 0.02, "the_cell's_moment_μB": 0, "highest_filled_orbital": {"eV": -0.48, "percent_on_the_guest": 2}, "lowest_empty_orbital": {"eV": 2.01, "percent_on_the_guest": 12}}, "0": {"nearest_atoms_Å": {"As": [2.05, 2.05, 2.09, 2.09]}, "guest_off_its_site_Å": 0.0, "largest_move_of_a_host_atom_Å": 0.04, "the_cell's_moment_μB": 1, "moment_on_the_guest_μB": 0.15, "highest_filled_orbital": {"eV": 1.49, "percent_on_the_guest": 14}, "lowest_empty_orbital": {"eV": 2.2, "percent_on_the_guest": 9}}}}, "DD-RSH-CAM": {"moments_and_shares": "Hirshfeld's and Voronoi's, in our DFT code", "nearest_atoms_of_the_replaced_atom_Å": {"As": [2.07, 2.07, 2.08, 2.08]}, "by_charge": {"+1": {"no_atom_moved_in_this_functional": true, "nearest_atoms_Å": {"As": [2.06, 2.06, 2.06, 2.06]}, "guest_off_its_site_Å": 0.01, "largest_move_of_a_host_atom_Å": 0.02, "the_cell's_moment_μB": 0, "highest_filled_orbital": {"eV": -0.47, "percent_on_the_guest": 2}, "lowest_empty_orbital": {"eV": 1.97, "percent_on_the_guest": 12}}, "0": {"no_atom_moved_in_this_functional": true, "nearest_atoms_Å": {"As": [2.06, 2.06, 2.09, 2.09]}, "guest_off_its_site_Å": 0.01, "largest_move_of_a_host_atom_Å": 0.03, "the_cell's_moment_μB": 1, "moment_on_the_guest_μB": 0.14, "highest_filled_orbital": {"eV": 1.39, "percent_on_the_guest": 13}, "lowest_empty_orbital": {"eV": 2.16, "percent_on_the_guest": 9}}}}}, "structure": {"host": {"relaxed_in": "r²SCAN", "relaxed_by": "our DFT code", "cell": {"a": 4.784}, "sites": [["B", "4a", 0, 0, 0], ["As", "4c", 0.25, 0.25, 0.25]], "starting_structure": "a measured one from the Crystallography Open Database"}, "defect_in_r²SCAN": {"supercell_vectors_Å": [[-7.177, 0.0, 7.177], [0.0, 7.177, 7.177], [-7.177, 7.177, 0.0]], "the_16_nearest_atoms_from_the_guest_by_charge_Å": {"+1": [["As", 1.18, 1.19, 1.2], ["As", -1.19, -1.19, 1.2], ["As", 1.19, -1.2, -1.18], ["As", -1.2, 1.19, -1.18], ["B", 2.39, 0.02, -2.38], ["B", -2.39, -0.02, -2.37], ["B", 0.02, 2.39, -2.37], ["B", -0.02, -2.39, -2.38], ["B", 2.38, 2.39, 0.0], ["B", -2.39, -2.39, 0.0], ["B", 2.39, -2.39, 0.03], ["B", -2.39, 2.39, 0.03], ["B", 2.39, -0.02, 2.4], ["B", -0.02, 2.39, 2.4], ["B", -2.39, 0.02, 2.4], ["B", 0.02, -2.39, 2.4]], "0": [["As", 1.19, -1.19, -1.19], ["As", -1.19, 1.19, -1.19], ["As", 1.22, 1.21, 1.19], ["As", -1.22, -1.21, 1.19], ["B", -0.01, -2.38, -2.37], ["B", 2.38, 0.01, -2.37], ["B", 0.01, 2.38, -2.37], ["B", -2.38, -0.01, -2.37], ["B", 2.39, -2.39, 0.03], ["B", -2.39, 2.39, 0.03], ["B", -2.39, -2.39, 0.02], ["B", 2.39, 2.39, 0.02], ["B", 0.0, 2.39, 2.4], ["B", 0.0, -2.39, 2.4], ["B", 2.39, 0.0, 2.4], ["B", -2.39, 0.0, 2.4]]}}}, "notes": {"on all the methods": ["Charges from +1 to −1 were calculated, in a supercell of 54 atoms whose images lie 10.1 Å apart. There, at one mean-value k-point, away from Γ, VASP relaxed 26 defect structures with PBEsol, and then, with r²SCAN, the best at each charge that the defect held. A relaxation stops, often at its first step in the second functional, once it is predicted to gain under 4 meV more in the first or 8 meV in the second (16 after its first step), and that gain is counted. One that runs out of steps may have up to 50 meV left. The size correction (after Kumagai and Oba) uses a static permittivity of 9.4. Of the structures in PBEsol, 16 began from random distortions, at charges of +1 and 0. Where PBEsol left other forms near the best there, the lowest few were relaxed in r²SCAN too. That stage found no clearly lower state that is counted.", "At a charge of −1 the extra electrons spread widely from each of the search's usual starting structures that settled in PBEsol, whose conduction band lies too low. So four distorted starting structures were relaxed again at a k-point where that band lies 0.25 eV higher. None gave a settled structure with those electrons localised in the gap. A DX centre isn't ruled out.", "Only the nearest neighbours are listed, so longer bonds may be left out.", "Every value leaves out spin–orbit coupling, which in r²SCAN narrows the host's gap by 0.07 eV (5%).", "The host was relaxed with its symmetry kept. On a coarser k-mesh that both codes took, VASP's gap with the supercell's PAW files differs from our DFT code's in HSE06 by +0.004 eV (+0.2%), and in DD-RSH-CAM by +0.047 eV (+2.6%). The conduction-band bottom is set by our DFT code's gap, so depths below it from VASP's cells would change by as much against VASP's own.", "DD-RSH-CAM's share of exact exchange comes from the electronic permittivity in r²SCAN, and wasn't made self-consistent. Fitted to the screening in the random-phase approximation on r²SCAN's bands, its inverse range is 1.37 Å⁻¹.", "The search can still miss a lower structure. In 91 settled defects of a random sample, twelve further random starting structures at each charge that they held lowered the least energy at some Fermi level by over 0.1 eV in 11, in r²SCAN's first supercell. The median of those falls was 0.4 eV (17% of the gap), and the largest 1.9 eV. Counting unstable charges too, 27 of 424 states fell by over 0.1 eV. This record's values include no such further random structures.", "To scale any error here, 0.1 eV is 5.5% of this crystal's gap in HSE06. The tests and other runs of ours that the methods' notes cite mostly used earlier builds of the programs."], "on r²SCAN": ["Aligned by the mean electrostatic potential, HSE06's valence-band top lies 0.30 eV below r²SCAN's, and its conduction-band bottom 0.15 eV above r²SCAN's, whose gap is 1.37 eV with the supercell's settings. Unless it is said below, a deep level stays put while those edges move, so its depth changes by that edge's shift.", "With r²SCAN, VASP also relaxed the states that are stable or nearly so in a larger supercell, of 128 atoms whose images lie 13.5 Å apart, and corrected them likewise. That changed their energies by −0.04 eV at +1 and −0.06 eV at 0. In that cell they and the perfect crystal were last relaxed with four k-points in place of one, which by itself changed their energies by up to 0.02 eV. The results include those changes, while the structures and the relaxation that follows a capture are the first cell's. Any other charge takes the change of the nearest one that was repeated. Counting from the valence-band top, the first cell alone gave (+1/0) at 1.49 eV.", "Where one more hole or electron leaves the structure and the other spins much as they were, the number of such carriers that are taken to move with their band edge grows by at most one, and beyond the stable charges it doesn't fall. ", "No negative state was found to be stable in the gap (though the crossing (0/−1) lies only 0.42 eV inside the conduction band).", "At a charge of +1, it has 4 As at 2.06 Å, where B had 4 As at 2.07 Å. At a charge of 0, with one unpaired electron and 60% of the atoms' spin on one C and two As, it has 4 As at 2.06 to 2.09 Å, where B had 4 As at 2.07 Å.", "These energies put the crystal 23 meV per atom above its competing phases of other formulas, which is within the functional's error, so it is taken as level with them, which narrows the chemical potentials' range or fixes them.", "The atoms then move, by 0.6 amu^½ Å in mass-weighted distance, and give 0.07 eV to phonons, so the emission peaks at 1.40 eV. They relax too little within the cell for the phonons' energy to be told from noise, but by a classical estimate the band is 0.14 eV wide at half its height at 300 K. As it came, that energy is 63 meV, for a Huang–Rhys factor of 1.1, which is only for information. The two states' parabolas cross 7.0 eV up, which is the classical barrier to capture without light. Any error in HSE06's gap passes into these energies. With so little relaxation the barrier can't be told from noise either. In our tests of an earlier version of this method in GaN, emission peaks were 0.15 to 0.9 eV too low, or 4 to 26% of its gap.", "These further numbers aren't settled. At a charge of 0 the search for a trapped electron found one that is bound by 0.39 eV, but only 22% of it lies on its leading atom. The distortion that traps the electron costs 0.07 eV, so that its light would peak at 1.37 eV.", "At a charge of −1, where it isn't stable, the last carriers may be the band's own, which only so small a cell holds near the defect.", "The chemical potentials rest on energies at 0 K in r²SCAN, by our DFT code, of the elements, the host and any competing phases, each relaxed within its symmetry and searched for lower magnetic states in small cells. Those phases were picked from lists of known and predicted crystals by earlier calculations and learned potentials' estimates, so one may have been missed. Unmeasured cells that seem to be only the host with a little of the guest weren't counted."], "on HSE06": ["Our DFT code then relaxed the perfect cell and three of the defect's structures in HSE06, on the same lattice. The perfect cell's atoms hardly moved. The valence-band top is the perfect cell's highest level, moved by HSE06's step from its k-point to the true top, and the gap of 1.8 eV is HSE06's by our DFT code.", "At each structure's end our DFT code searched for a lower electronic state, with the net spin free. The atoms were held in that search, so it can miss a state that is lower only once they have moved. For the states that count it found none more than 0.03 eV lower.", "With r²SCAN, VASP also relaxed the states that are stable or nearly so in a larger supercell, of 128 atoms whose images lie 13.5 Å apart, and corrected them likewise. That changed their energies by −0.04 eV at +1 and −0.06 eV at 0. In that cell they and the perfect crystal were last relaxed with four k-points in place of one, which by itself changed their energies by up to 0.02 eV. HSE06 wasn't run in that cell, and its energies at those charges are given the same changes. Any other charge takes the change of the nearest one that was repeated.", "As the Fermi level rises through the gap, the defect's charge goes from +1 to 0. (+1/0) lies 1.55 eV above the valence-band top and 0.28 eV below the conduction-band bottom. No negative state was found to be stable in the gap (though the crossing (0/−1) lies only 0.32 eV inside the conduction band).", "At a charge of +1, it has 4 As at 2.06 Å, where B had 4 As at 2.07 Å. At a charge of 0, with one unpaired electron and 47% of the atoms' spin on one C and three As, it has 4 As at 2.05 to 2.09 Å, where B had 4 As at 2.07 Å.", "The defect's own relaxation in HSE06 gained 0.00 eV at +1, 0.00 eV at 0 and 0.01 eV at −1.", "At a charge of 0 the defect can capture a hole from the valence-band top, which frees 1.55 eV. The atoms then move, by 0.8 amu^½ Å in mass-weighted distance, and give 0.11 eV to phonons, so the emission peaks at 1.45 eV. By the forces that set off that motion, the phonons' mean energy is 58 meV, and so the Huang–Rhys factor is 1.9. That makes the band 0.19 eV wide at half its height in the cold, and 0.21 eV at 300 K. The two states' parabolas cross 4.9 eV up, which is the classical barrier to capture without light. Any error in HSE06's gap passes into these energies. Stiff modes rule the phonons' mean energy, so the Huang–Rhys factor is a lower bound. This hybrid's light, as it's calculated here, wasn't checked against measurement."], "on DD-RSH-CAM": ["Our DFT code then relaxed the perfect cell and three of the defect's structures in DD-RSH-CAM, on the same lattice. The perfect cell's atoms hardly moved. The valence-band top is the perfect cell's highest level, moved by DD-RSH-CAM's step from its k-point to the true top, and the gap of 1.8 eV is DD-RSH-CAM's by our DFT code. DD-RSH-CAM's share of exact exchange falls from 100% at short range to 11% at long range, which is the inverse of the crystal's electronic permittivity, and is half way between at 0.3 Å.", "At each structure's end our DFT code searched for a lower electronic state, with the net spin free. The atoms were held in that search, so it can miss a state that is lower only once they have moved. For the states that count it found none more than 0.03 eV lower.", "With r²SCAN, VASP also relaxed the states that are stable or nearly so in a larger supercell, of 128 atoms whose images lie 13.5 Å apart, and corrected them likewise. That changed their energies by −0.04 eV at +1 and −0.06 eV at 0. In that cell they and the perfect crystal were last relaxed with four k-points in place of one, which by itself changed their energies by up to 0.02 eV. DD-RSH-CAM wasn't run in that cell, and its energies at those charges are given the same changes. Any other charge takes the change of the nearest one that was repeated.", "No negative state was found to be stable in the gap (though the crossing (0/−1) lies only 0.25 eV inside the conduction band).", "That puts (+1/0) 0.35 eV below HSE06's conduction-band bottom.", "At a charge of +1, it has 4 As at 2.06 Å, where B had 4 As at 2.07 Å. At a charge of 0, with one unpaired electron and 44% of the atoms' spin on one C and three As, it has 4 As at 2.06 to 2.09 Å, where B had 4 As at 2.07 Å.", "The defect's own relaxation in DD-RSH-CAM gained 0.00 eV at +1, 0.00 eV at 0 and 0.00 eV at −1.", "The atoms then move, by 0.6 amu^½ Å in mass-weighted distance, and give 0.08 eV to phonons, so the emission peaks at 1.39 eV. They relax too little within the cell for the phonons' energy to be told from noise, but by a classical estimate the band is 0.15 eV wide at half its height at 300 K. As it came, that energy is 59 meV, for a Huang–Rhys factor of 1.3, which is only for information. The two states' parabolas cross 6.5 eV up, which is the classical barrier to capture without light. Any error in DD-RSH-CAM's gap passes into these energies. With so little relaxation the barrier can't be told from noise either. This hybrid's light, as it's calculated here, wasn't checked against measurement."]}, "run_times": ["HSE06 single point, with a search for lower states, in our DFT code, 2 runs (54 atoms): 194 to 209 s each on 8 vCPUs (Intel Xeon).", "HSE06 relaxation, with a search for lower states, in our DFT code, 4 runs (54 atoms): 77 to 468 s each on 8 vCPUs (AMD EPYC, Intel Xeon).", "HSE06 band edges of the host in our DFT code (2 atoms): 6 s on 16 vCPUs (AMD EPYC).", "DD-RSH-CAM single point, with a search for lower states, in our DFT code, 2 runs (54 atoms): 103 to 145 s each on 8 vCPUs (AMD EPYC, Intel Xeon).", "DD-RSH-CAM relaxation, with a search for lower states, in our DFT code, 4 runs (54 atoms): 79 to 686 s each on 8 vCPUs (AMD EPYC, Intel Xeon).", "DD-RSH-CAM band edges of the host in our DFT code (2 atoms): 10 s on 16 vCPUs (AMD EPYC).", "HSE06 single point of a reference in our DFT code, 2 runs (4 to 12 atoms): 14 to 16 s each on 8 vCPUs (AMD EPYC).", "r²SCAN single point, with a search for lower states, in our DFT code, 3 runs (54 atoms): 39 to 60 s each on 8 vCPUs (AMD EPYC, Intel Xeon).", "r²SCAN single point of a reference in our DFT code, 2 runs (4 to 12 atoms): 3 to 4 s each on 8 vCPUs (AMD EPYC)."]}